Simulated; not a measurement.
{"formula": "AgPdF6", "space_group": "Cc", "property": "electronic permittivity and Born charges", "method": {"name": "HSE06 perturbation theory, with the ions held, on the structure from r²SCAN, in its magnetic order", "program": "dft", "known_error": "In our tests of HSE06 on 15 magnetic insulators, beside four in which it gave no value or didn't finish, the electronic permittivity was typically 6% from the measured one, and no crystal's mean error was much over 10%, except in two compounds of Eu, whose values were 20 and 51% too high, but no tested crystal had a moment on a 4d or 5d metal."}, "notes": ["The indices and the reflectance, at normal incidence, hold well below the gap and above the vibrations, and the polarisability is by Clausius and Mossotti's relation. A single permittivity is a mean over directions, and the single index and the reflectance follow from the mean electronic permittivity. The principal indices are listed lowest first, and the birefringence is their spread.", "Tensors have x along a and y in the plane of a and b, and a Born tensor is that of the atom at its site's listed position, with a row for each direction of the field. An element's sites are numbered in the structure's order.", "The structure's stability wasn't tested in HSE06.", "The remaining notes are on the crystal's structure and ground state.", "r²SCAN can choose the wrong magnetic order, or give one to a crystal that really has none."], "caution": "Some of these results are doubtful; see the notes after them.", "structure": {"cell": {"a": 4.99, "b": 8.648, "c": 9.748, "beta": 91.53}, "sites": [["Ag", "4a", 0, 0.1644, 0], ["Pd", "4a", 0.0135, 0.4749, 0.7493], ["F", "4a", 0.1587, 0.3635, 0.3655], ["F", "4a", 0.1859, 0.3195, 0.8665], ["F", "4a", 0.2114, 0.0308, 0.3622], ["F", "4a", 0.3293, 0.49, 0.6359], ["F", "4a", 0.3522, 0.1274, 0.6348], ["F", "4a", 0.362, 0.1817, 0.1306]], "relaxed_in": "r²SCAN", "starting_structure": "a calculated one from the Alexandria database"}, "values": {"electronic_permittivity": 3.66, "refractive_index": 1.91, "principal_refractive_indices": [1.872, 1.881, 1.987], "birefringence": 0.116, "reflectance_below_the_gap": 0.098, "electronic_polarisability_Å3_per_formula_unit": 11.8, "electronic_permittivity_tensor": [[3.51, 0, 0.06], [0, 3.54, 0], [0.06, 0, 3.94]], "born_charges_e": [{"site": "Ag", "mean": 2.81, "tensor": [[2.65, 0.38, 0.04], [0.35, 2.59, -0.17], [0.08, -0.4, 3.2]]}, {"site": "Pd", "mean": 3.44, "tensor": [[3.15, 0.95, 0.06], [-0.68, 3.55, -0.02], [-0.03, 0.05, 3.63]]}, {"site": "F1", "mean": -1.12, "tensor": [[-0.98, 0.71, -0.74], [0.7, -1.16, 0.9], [-0.68, 0.83, -1.22]]}, {"site": "F2", "mean": -1.16, "tensor": [[-0.46, 0.06, -0.02], [0.23, -1.73, 1.19], [-0.14, 1.06, -1.28]]}, {"site": "F3", "mean": -0.88, "tensor": [[-1.28, -0.08, 0.65], [-0.12, -0.42, 0.12], [0.72, 0.05, -0.93]]}, {"site": "F4", "mean": -1.08, "tensor": [[-1.52, 0.25, 0.96], [0.3, -0.44, -0.22], [1.1, -0.3, -1.29]]}, {"site": "F5", "mean": -0.93, "tensor": [[-0.49, 0.17, -0.14], [0.36, -1.35, 0.79], [-0.33, 0.67, -0.96]]}, {"site": "F6", "mean": -1.08, "tensor": [[-1.07, 0.61, -0.81], [0.7, -1.02, 0.77], [-0.7, 0.64, -1.16]]}]}, "ground_state": {"method": "r²SCAN", "program": "dft", "energy_above_hull_meV_per_atom": 0, "magnetic_order": "ferromagnetic"}, "notes_on_the_results": {"notes": ["Where the gap without exact exchange is narrow or closed, as it is here, HSE06's electronic permittivity can be far off.", "The remaining notes are on the crystal's structure and ground state.", "The crystal's relaxation began in space group P-31c with 16 atoms in the primitive cell, and didn't keep that symmetry.", "Without a U, the gap in r²SCAN of a compound with moments on an open d shell can be several times too narrow."]}, "run_times": {"this_property": ["HSE06 single point (16 atoms, 48 k-points, spin-polarised): 92 s on 16 vCPUs (Intel Xeon).", "HSE06 DFPT permittivity and Born charges with their ground state (16 atoms, 48 k-points, further k-points of its own for the field's response, spin-polarised): 12 min on 32 vCPUs (Intel Xeon).", "Together these used 6.8 vCPU-hours."]}}